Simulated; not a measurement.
{"formula": "ZrSiO4", "space_group": "I4_1/amd", "property": "elastic stiffness", "method": {"name": "r²SCAN, from the stresses under strains of about 1% with the atoms relaxed, at 0 K", "program": "dft", "known_error": "In our tests of r²SCAN on semiconductors and insulators without moments, the bulk modulus was typically 6% from the measured one (167 crystals), and the shear modulus 4%, mostly too high (57)."}, "notes": ["The constants are the independent ones, in Voigt's notation, with x along a and y in the plane of a and b.", "The first three moduli are a polycrystal's, as Hill's means of Reuss's and Voigt's bounds, and they give the sound speeds and the Debye temperature. The hydrostatic bulk modulus is a single crystal's, in the limit of zero pressure. The minimum conductivity is Cahill's estimate of what vibrations alone would carry in the same solid fully disordered, at high temperature, and isn't the crystal's.", "An elastically stable crystal can still have unstable vibrations.", "The remaining notes are on the crystal's structure and ground state.", "The gap in r²SCAN is typically 20 to 30% too narrow, by our tests."], "values": {"bulk_modulus_GPa": 226, "shear_modulus_GPa": 106, "young_modulus_GPa": 276, "poisson_ratio": 0.3, "elastically_stable": true, "elastic_constants_GPa": {"C11": 417, "C12": 66.3, "C13": 154, "C33": 480, "C44": 110, "C66": 49.0}, "density_g_per_cm3": 4.63, "hydrostatic_bulk_modulus_GPa": 223, "bulk_modulus_bounds_GPa": [223, 229], "shear_modulus_bounds_GPa": [96.5, 116], "universal_anisotropy_index": 1.1, "bulk_over_shear_modulus": 2.13, "young_moduli_along_x_y_z_GPa": [367, 367, 381], "linear_compressibilities_along_x_y_z_per_TPa": [1.76, 1.76, 0.95], "longitudinal_sound_speed_km_per_s": 8.91, "transverse_sound_speed_km_per_s": 4.79, "mean_sound_speed_km_per_s": 5.35, "debye_temperature_K": 717, "minimum_lattice_thermal_conductivity_W_per_m_K": 2.1}, "measured": ["The measured bulk modulus is 229.3 GPa, at room temperature, from the elastic constants, on natural single crystals (Münchhalfen and Schreuer, American Mineralogist, 2024).", "The measured isotropic shear modulus is 109.3 GPa, a Voigt-Reuss-Hill average, at room temperature, from the elastic constants, on natural single crystals (Münchhalfen and Schreuer, American Mineralogist, 2024).", "The measured Debye temperature is 718 K, from the elastic constants, on a single crystal (assessed by Robie, USGS Open-File Report 88-663, 1988).", "The measured elastic constants are C₁₁ = 423.7 GPa, C₁₂ = 70.3 GPa, C₁₃ = 149.5 GPa, C₃₃ = 490 GPa, C₄₄ = 113.6 GPa and C₆₆ = 48.5 GPa, from ultrasonic wave velocities, on nonmetamict single crystals (Özkan et al., Journal of Applied Physics, 1974).", "Crystals usually soften as they warm, so a modulus that is measured at room temperature tends to lie below the true one at 0 K.", "Measured: C11 424.4 GPa (zircon).", "Measured: C11 423 GPa (zircon).", "Measured: C12 70.3 GPa (zircon, single crystal, set iii of three).", "Measured: C12 69.7 GPa (zircon, single crystal, 298 K, nonmetamict).", "Measured: C12 69.2 GPa (zircon).", "Measured: C13 149.5 GPa (zircon, single crystal, nonmetamict).", "Measured: C13 149 GPa (zircon, single crystal, 298 K, nonmetamict).", "Measured: C13 154.2 GPa (zircon, single crystal, set ii of three).", "Measured: C33 490 GPa (zircon, single crystal, set iii of three).", "Measured: C33 489.3 GPa (zircon, single crystal, 298 K, nonmetamict).", "Measured: C44 113.1 GPa (single crystal, 295 K, adiabatic).", "Measured: C44 113.6 GPa (zircon, single crystal, set iii of three).", "Measured: C66 48.3 GPa (zircon, single crystal, 298 K, nonmetamict).", "Measured: C66 48.5 GPa (zircon, single crystal, nonmetamict).", "Measured: Debye temperature 725 K (zircon, derived from elastic constants).", "Measured: Debye temperature 725 K (zircon, from elastic constants set iii).", "Measured: Poisson's ratio 0.25 (zircon, 298 K).", "Measured: Young's modulus 210 GPa (zircon, ceramic, sintered, 5-15% porosity).", "Measured: Young's modulus 207 GPa (zircon, ceramic, 5-15% porosity).", "Measured: Young's modulus 165 GPa (zircon, ceramic, 298 K).", "Measured: bulk modulus 227 GPa (zircon).", "Measured: bulk modulus 233.3 GPa (zircon, 293 K, resonant ultrasound spectroscopy).", "Measured: bulk modulus 227 GPa (zircon, single crystal, 298 K, assumed K' of 6.5; data considered anomalous, high-pressure X-ray diffraction).", "Measured: density 4.68 g/cm³ (zircon (high)).", "Measured: density 4.7 g/cm³ (zircon, mineral).", "Measured: density 4.6 g/cm³ (zircon, natural zircon sand grains).", "Measured: longitudinal speed of sound 8.935 km/s (zircon, single crystal, 298 K, Hill average from single-crystal elastic constants, ultrasonic pulse).", "Measured: mean speed of sound 5.351 km/s (measured elastic constants).", "Measured: shear modulus 98.5 GPa (zircon, 293 K, resonant ultrasound spectroscopy).", "Measured: shear modulus 109 GPa (zircon, single crystal, 298 K, isotropic average, nonmetamict).", "Measured: transverse speed of sound 4.828 km/s (zircon, single crystal, 298 K, Hill average from single-crystal elastic constants, ultrasonic pulse)."], "structure": {"origin_choice": 2, "cell": {"a": 6.624, "c": 5.988}, "sites": [["Zr", "4a", 0, 0.75, 0.125], ["Si", "4b", 0, 0.25, 0.375], ["O", "16h", 0, 0.066, 0.1959]], "relaxed_in": "r²SCAN", "starting_structure": "a measured one from the Crystallography Open Database"}, "ground_state": {"method": "r²SCAN", "program": "dft", "energy_above_hull_meV_per_atom": 0, "magnetic_order": "none"}, "run_times": {"this_property": ["r²SCAN relaxation in a fixed cell for the elastic constants, 2 runs (12 atoms, 144 k-points): 14 s (6 steps) and 16 s (7 steps) on 16 vCPUs (Intel Xeon).", "r²SCAN relaxation in a fixed cell for the elastic constants, 2 runs (12 atoms, 144 k-points, 4 steps): 27 to 28 s each on 4 vCPUs (Intel Xeon).", "Together these used 12 vCPU-minutes."]}}